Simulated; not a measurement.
{"formula": "Ca4SbAs2", "space_group": "I-42d", "property": "orbital make-up of the electronic states", "method": {"name": "r²SCAN+rVV10, with Löwdin's projections of the states", "program": "our DFT code", "known_error": "In our tests on 61 crystals, our DFT code and VASP agreed within 0.05 eV on a centre and 1 point on a share nine times in ten, but another choice of orbitals often changes a share by 10 to 60% of itself, and typically moves a centre by 0.1 eV, or by 0.3 for an early metal's d and 0.7 for a metal's p."}, "notes": ["Our DFT code projects the states on free atoms' orbitals, made orthogonal by Löwdin's method, and our own script averages over energy, so counts and shares are approximate.", "A shell's centre is the mean energy of the middle 80% of its filled states, over all its element's atoms, and its marks are the means around their 10% and 90% points. Its count includes its share of the bonds, so a formally empty shell has one too.", "Energies are from the Fermi level, and states are counted down to −17 eV. A shell may have gaps between its marks, so its centre is a mean and needn't be a level. Weight in a distant band can pull a mark far out, and the centre too.", "Densities of states are of both spins, and are converged to about 5%, except beside narrow peaks and in dips. Those at the Fermi level are averaged over about 0.1 eV, so beside a steep edge they take in its tail.", "The rest of the states lies in shells that aren't named, such as most elements' outer s, or in no orbital, as between the atoms. Most metals' empty p shells aren't projected on, so their neighbours' counts and shares take in part of that weight.", "The empty d shell of Ca is projected on for the shares, and not for the counts.", "The d shell of Ca is wide enough to take in part of the neighbours' states, so its weight at the Fermi level can be too high.", "These states are calculated without spin–orbit coupling, which would split Sb 5p."], "structure": {"cell": {"a": 9.116, "c": 8.986}, "sites": [["Ca", "16e", 0.0734, 0.1732, 0.3113], ["Sb", "4a", 0, 0, 0], ["As", "8d", 0.3726, 0.25, 0.125]], "relaxed_in": "r²SCAN+rVV10", "starting_structure": "a calculated one from the Alexandria database"}, "values": {"filled_shells": {"Sb 5s": {"electrons_per_atom": 1.8, "centre_eV": -8.3, "lower_mark_eV": -8.4, "upper_mark_eV": -7.4}, "Sb 5p": {"electrons_per_atom": 4.7, "centre_eV": -1.29, "lower_mark_eV": -2.6, "upper_mark_eV": -0.3}, "As 4s": {"electrons_per_atom": 1.8, "centre_eV": -9.44, "lower_mark_eV": -9.7, "upper_mark_eV": -8.6}, "As 4p": {"electrons_per_atom": 4.8, "centre_eV": -1.26, "lower_mark_eV": -2.5, "upper_mark_eV": -0.3}}, "states_at_the_fermi_level_per_eV_per_atom": 0.7, "mean_states_per_eV_per_atom_in_ranges_from_the_fermi_level": {"−1.5 to 0 eV": 0.97, "−0.3 to 0 eV": 0.7, "0 to 0.3 eV": 0.39, "0 to 1.5 eV": 0.096}, "shares_at_the_fermi_level_percent": {"As 4p": 43, "Sb 5p": 31, "Ca 3d": 23, "the rest": 3}, "states_at_the_fermi_level_per_eV_per_atom_of_its_element": {"Ca 3d": 0.28, "Sb 5s": 0.007, "Sb 5p": 1.5, "As 4s": 0.006, "As 4p": 1.07}}, "ground_state": {"method": "r²SCAN+rVV10", "program": "our DFT code", "energy_above_hull_meV_per_atom": 57, "magnetic_order": "none"}, "notes_on_the_results": {"notes": ["Within 1.5 eV of the Fermi level the density of states, per eV and atom and averaged over about 0.1 eV, is highest (1.29) at −0.45 eV. It stays above half of that from −0.93 to −0.23 eV. Within 1.5 eV of the Fermi level it is lowest (0.000) at the upper end of that range."]}, "run_times": {"this_property": ["Our DFT code, r²SCAN+rVV10 single point with density of states, 2 runs (14 atoms, 6×6×6 k-mesh, 11×11×11 k-mesh for the density of states): 63 to 68 s each on 16 vCPUs (AMD EPYC).", "Of these, the runs added for the analysis of the shells (methods run: r²SCAN+rVV10) used 17 vCPU-minutes.", "Of these, the runs added for the analysis of the Fermi level (methods run: r²SCAN+rVV10) used 18 vCPU-minutes.", "A calculation may also rest on runs that weren't added for it."]}}